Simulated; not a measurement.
{"formula": "RbSbO2", "space_group": "C2/c", "property": "orbital make-up of the electronic states", "method": {"name": "r²SCAN, with Löwdin's projections of the states", "program": "our DFT code", "known_error": "In our tests on 61 crystals, our DFT code and VASP agreed within 0.05 eV on a centre and 1 point on a share nine times in ten, but another choice of orbitals often changes a share by 10 to 60% of itself, and typically moves a centre by 0.1 eV, or by 0.3 for an early metal's d and 0.7 for a metal's p."}, "notes": ["Our DFT code projects the states on free atoms' orbitals, made orthogonal by Löwdin's method, and our own script averages over energy, so counts and shares are approximate.", "A shell's centre is the mean energy of the middle 80% of its filled states, over all its element's atoms, and its marks are the means around their 10% and 90% points. Its count includes its share of the bonds, so a formally empty shell has one too.", "What a shell has below the lowest energy that is counted, as in the 2s bands of N, O and F, is left out, so its count can be short.", "Energies are from the valence-band top, and states are counted down to −12 eV, or −17 for Rb 4p and Sb 5s. A shell may have gaps between its marks, so its centre is a mean and needn't be a level. Weight in a distant band can pull a mark far out, and the centre too.", "The shares of the highest filled and the lowest empty state are means over any states that are degenerate with them. Those within 0.3 eV can differ, since a flatter band nearby can outweigh that state.", "The rest of the states lies in shells that aren't named, such as most elements' outer s, or in no orbital, as between the atoms. Most metals' empty p shells aren't projected on, so their neighbours' counts and shares take in part of that weight.", "These states are calculated without spin–orbit coupling, which would split Rb 4p and Sb 5p.", "The remaining notes are on the crystal's structure and ground state.", "The gap in r²SCAN is typically 20 to 30% too narrow, by our tests."], "caution": "The crystal's structure or ground state is in some doubt; see the notes after the results.", "structure": {"cell": {"a": 8, "b": 9.021, "c": 5.596, "beta": 123.32}, "sites": [["Rb", "4e", 0, 0.1415, 0.25], ["Sb", "4e", 0, 0.5892, 0.25], ["O", "8f", 0.1756, 0.4528, 0.21]], "relaxed_in": "r²SCAN", "starting_structure": "a calculated one from the Materials Project"}, "values": {"filled_shells": {"Rb 4p": {"electrons_per_atom": 6.0, "centre_eV": -10.3, "lower_mark_eV": -10.5, "upper_mark_eV": -10.1}, "Sb 5s": {"electrons_per_atom": 1.4, "centre_eV": -6.64, "lower_mark_eV": -9.0, "upper_mark_eV": -0.7}, "Sb 5p": {"electrons_per_atom": 1.7, "centre_eV": -3.32, "lower_mark_eV": -5.2, "upper_mark_eV": -0.5}, "O 2p": {"electrons_per_atom": 5.1, "centre_eV": -2.74, "lower_mark_eV": -5.9, "upper_mark_eV": -1.2}}, "shares_within_0.3_eV_of_the_valence_band_top_percent": {"O 2p": 56, "Sb 5p": 23, "Sb 5s": 15, "the rest": 6}, "shares_within_0.3_eV_of_the_conduction_band_bottom_percent": {"Sb 5p": 66, "O 2p": 9, "Sb 5s": 1, "the rest": 24}, "shares_of_the_highest_filled_state_percent": {"O 2p": 56, "Sb 5p": 23, "Sb 5s": 14, "the rest": 6}, "shares_of_the_lowest_empty_state_percent": {"Sb 5p": 72, "O 2p": 8, "the rest": 21}}, "ground_state": {"method": "r²SCAN", "program": "our DFT code", "energy_above_hull_meV_per_atom": 0, "magnetic_order": "none"}, "notes_on_the_results": {"notes": ["The highest energy at which Rb 4p holds most of the states is −9.99 eV, and the next band begins 0.80 eV above that.", "The remaining notes are on the crystal's structure and ground state.", "Learned potentials relaxed some other structures of this formula and put them higher, and DFT didn't calculate them, so one may still be lower."]}, "run_times": {"this_property": ["Our DFT code, r²SCAN single point with density of states (8 atoms, 150 k-points, 1,452-point k-mesh for the density of states): 18 s on 16 vCPUs (AMD EPYC)."]}}